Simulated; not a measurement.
{"formula": "InAlS3", "space_group": "Cmc2_1", "property": "infrared spectrum", "method": {"name": "r²SCAN+rVV10, from the harmonic vibrations at Γ and the Born charges, with the response to a field in r²SCAN", "program": "dft", "known_error": "In our tests of r²SCAN on 200 measured infrared and Raman lines of 41 crystals, half of the frequencies were within 1.6% and nine in ten within 7%, soft ones worst, but no intensity was compared with a measurement."}, "notes": ["By symmetry, the optical modes are 5A2, seen in Raman spectra alone; and 9A1 + 4B1 + 9B2, seen in both Raman and infrared spectra.", "Only a few kinds of bond are examined in naming a mode's motion, so it may also stretch others.", "The lines are at their harmonic, transverse frequencies. Stability away from Γ wasn't calculated. Intensities are areas, averaged over directions and for a mole of the formula as it's written. A relative one has the largest as 100, and is null where symmetry forbids the line. Brackets give the direction of the field that is absorbed. Only the main shares of the kinetic energy are given.", "The remaining notes are on the crystal's structure and ground state.", "The gap in r²SCAN+rVV10 is typically 20 to 30% too narrow, by our tests."], "caution": "The crystal's structure or ground state is in some doubt; see the notes after the results.", "values": {"infrared_active_lines": 22, "strongest_line_cm-1": 305, "its_intensity_km_per_mol": 848, "total_intensity_km_per_mol": 2453, "highest_polar_longitudinal_frequency_cm-1": 426, "lines": [{"frequency_cm-1": 45, "symmetry": "A1 (∥ c)", "relative_intensity": 0, "raman_active": true, "kinetic_energy": "In 78%, S 21%"}, {"frequency_cm-1": 51, "symmetry": "A2", "relative_intensity": null, "raman_active": true, "kinetic_energy": "In 70%, S 23%"}, {"frequency_cm-1": 58, "symmetry": "B2 (∥ b)", "relative_intensity": 0, "raman_active": true, "kinetic_energy": "In 60%, S 34%"}, {"frequency_cm-1": 101, "symmetry": "B2 (∥ b)", "relative_intensity": 2, "raman_active": true, "kinetic_energy": "In 43%, S 36%, Al 21%"}, {"frequency_cm-1": 103, "symmetry": "B1 (∥ a)", "relative_intensity": 2, "raman_active": true, "kinetic_energy": "S 44%, In 37%, Al 19%"}, {"frequency_cm-1": 105, "symmetry": "A2", "relative_intensity": null, "raman_active": true, "kinetic_energy": "S 43%, Al 42%, In 15%"}, {"frequency_cm-1": 162, "symmetry": "A1 (∥ c)", "relative_intensity": 0, "raman_active": true, "kinetic_energy": "S 65%, In 21%"}, {"frequency_cm-1": 164, "symmetry": "A1 (∥ c)", "relative_intensity": 3, "raman_active": true, "kinetic_energy": "S 62%, Al 32%"}, {"frequency_cm-1": 195, "symmetry": "B1 (∥ a)", "relative_intensity": 11, "raman_active": true, "kinetic_energy": "S 89%", "motion": "stretches Al–S"}, {"frequency_cm-1": 195, "symmetry": "A2", "relative_intensity": null, "raman_active": true, "kinetic_energy": "S 96%"}, {"frequency_cm-1": 199, "symmetry": "A1 (∥ c)", "relative_intensity": 7, "raman_active": true, "kinetic_energy": "S 97%", "motion": "stretches Al–S"}, {"frequency_cm-1": 220, "symmetry": "B2 (∥ b)", "relative_intensity": 0, "raman_active": true, "kinetic_energy": "S 92%"}, {"frequency_cm-1": 261, "symmetry": "A1 (∥ c)", "relative_intensity": 39, "raman_active": true, "kinetic_energy": "Al 55%, S 41%", "motion": "stretches Al–S"}, {"frequency_cm-1": 268, "symmetry": "B2 (∥ b)", "relative_intensity": 1, "raman_active": true, "kinetic_energy": "S 92%"}, {"frequency_cm-1": 280, "symmetry": "B2 (∥ b)", "relative_intensity": 2, "raman_active": true, "kinetic_energy": "S 70%, Al 22%"}, {"frequency_cm-1": 287, "symmetry": "A1 (∥ c)", "relative_intensity": 50, "raman_active": true, "kinetic_energy": "S 66%, Al 18%, In 17%", "motion": "stretches Al–S and In–S"}, {"frequency_cm-1": 302, "symmetry": "A2", "relative_intensity": null, "raman_active": true, "kinetic_energy": "S 53%, Al 46%", "motion": "stretches Al–S"}, {"frequency_cm-1": 305, "symmetry": "B1 (∥ a)", "relative_intensity": 100, "raman_active": true, "kinetic_energy": "Al 57%, S 42%", "motion": "stretches Al–S"}, {"frequency_cm-1": 316, "symmetry": "B2 (∥ b)", "relative_intensity": 4, "raman_active": true, "kinetic_energy": "S 73%, Al 23%", "motion": "stretches In–S"}, {"frequency_cm-1": 325, "symmetry": "A1 (∥ c)", "relative_intensity": 0, "raman_active": true, "kinetic_energy": "S 84%", "motion": "stretches In–S"}, {"frequency_cm-1": 337, "symmetry": "B2 (∥ b)", "relative_intensity": 8, "raman_active": true, "kinetic_energy": "Al 58%, S 23%, In 19%", "motion": "stretches Al–S"}, {"frequency_cm-1": 337, "symmetry": "A2", "relative_intensity": null, "raman_active": true, "kinetic_energy": "S 85%", "motion": "stretches In–S"}, {"frequency_cm-1": 338, "symmetry": "B1 (∥ a)", "relative_intensity": 7, "raman_active": true, "kinetic_energy": "S 85%", "motion": "stretches In–S"}, {"frequency_cm-1": 349, "symmetry": "B2 (∥ b)", "relative_intensity": 36, "raman_active": true, "kinetic_energy": "S 55%, Al 40%", "motion": "stretches Al–S"}, {"frequency_cm-1": 364, "symmetry": "A1 (∥ c)", "relative_intensity": 0, "raman_active": true, "kinetic_energy": "S 57%, Al 32%", "motion": "stretches In–S and Al–S"}, {"frequency_cm-1": 390, "symmetry": "B2 (∥ b)", "relative_intensity": 0, "raman_active": true, "kinetic_energy": "S 85%", "motion": "stretches In–S"}, {"frequency_cm-1": 403, "symmetry": "A1 (∥ c)", "relative_intensity": 14, "raman_active": true, "kinetic_energy": "S 68%, Al 27%", "motion": "stretches Al–S and In–S"}]}, "structure": {"cell": {"a": 3.756, "b": 18.111, "c": 6.151}, "sites": [["In", "4a", 0, 0.1163, 0], ["Al", "4a", 0, 0.3294, 0.0484], ["S", "4a", 0, 0.1085, 0.3883], ["S", "4a", 0, 0.2328, 0.7684], ["S", "4a", 0, 0.4346, 0.2968]], "relaxed_in": "r²SCAN+rVV10", "starting_structure": "a calculated one from the Alexandria database"}, "ground_state": {"method": "r²SCAN+rVV10", "program": "dft", "energy_above_hull_meV_per_atom": 77, "magnetic_order": "none"}, "notes_on_the_results": {"notes": ["The Born charges, as means over directions and each element's atoms, are 2.78 for In, 3.14 for Al and −1.97 for S. A line's dipole needn't follow from the mean Born charges, since their principal values run from 2.16 to 3.25 for In, from 2.27 to 3.70 for Al and from −2.54 to −1.10 for S.", "The remaining notes are on the crystal's structure and ground state.", "Another structure of this formula, one from the Materials Project in space group P6_1, lies 73 meV per atom below the crystal."]}, "run_times": {"this_property": ["r²SCAN+rVV10 finite-difference Γ-point phonons with their ground state (10 atoms, 80 k-points): 52 s on 16 vCPUs (Intel Xeon).", "r²SCAN DFPT permittivity and Born charges with their ground state (10 atoms, 80 k-points, further k-points of its own for the field's response): 17 s on 16 vCPUs (AMD EPYC).", "Together these used 18 vCPU-minutes."]}}